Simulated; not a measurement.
{"formula": "Ca4Ru6O19", "space_group": "I23", "property": "infrared spectrum", "method": {"name": "r²SCAN, from the harmonic vibrations at Γ and the Born charges, with those charges from Berry phases, and with the electronic permittivity in HSE06", "program": "dft", "known_error": "In our tests of r²SCAN on 200 measured infrared and Raman lines of 41 crystals, half of the frequencies were within 1.6% and nine in ten within 7%, soft ones worst, but no intensity was compared with a measurement; none of those tests was on a magnet."}, "notes": ["In our tests HSE06's electronic permittivity was 5% below the measured one in MnO, and 7 to 25% below PBEsol+U's in four oxides.", "By symmetry, the optical modes are 6A + 6E, seen in Raman spectra alone; and 22T, seen in both Raman and infrared spectra.", "Only a few kinds of bond are examined in naming a mode's motion, so it may also stretch others.", "The magnetic order has less symmetry than the atoms, and the modes are averaged over its domains, so any splitting that it causes is left out.", "The lines are at their harmonic, transverse frequencies. Stability away from Γ wasn't calculated. Intensities are areas, averaged over directions and for a mole of the formula as it's written. A relative one has the largest as 100, and is null where symmetry forbids the line. Only the main shares of the kinetic energy are given.", "The remaining notes are on the crystal's structure and ground state.", "r²SCAN can choose the wrong magnetic order, or give one to a crystal that really has none."], "caution": "The crystal's structure or ground state is in some doubt; see the notes after the results.", "structure": {"cell": {"a": 9.072}, "sites": [["Ca", "8c", 0.1437, 0.1437, 0.1437], ["Ru", "12e", 0.165, 0.5, 0], ["O", "2a", 0, 0, 0], ["O", "12d", 0.3622, 0, 0], ["O", "24f", 0.0095, 0.2846, 0.3288]], "relaxed_in": "r²SCAN", "starting_structure": "a calculated one from the Alexandria database"}, "values": {"infrared_active_lines": 22, "strongest_line_cm-1": 498, "its_intensity_km_per_mol": 14009, "total_intensity_km_per_mol": 43199, "highest_polar_longitudinal_frequency_cm-1": 708, "lines": [{"frequency_cm-1": 90, "symmetry": "T", "relative_intensity": 0, "raman_active": true, "kinetic_energy": "Ca 36%, Ru 33%, O 31%"}, {"frequency_cm-1": 114, "symmetry": "T", "relative_intensity": 2, "raman_active": true, "kinetic_energy": "Ru 59%, O 26%, Ca 15%"}, {"frequency_cm-1": 123, "symmetry": "T", "relative_intensity": 2, "raman_active": true, "kinetic_energy": "Ca 72%, Ru 19%"}, {"frequency_cm-1": 127, "symmetry": "A", "relative_intensity": null, "raman_active": true, "kinetic_energy": "O 98%"}, {"frequency_cm-1": 153, "symmetry": "T", "relative_intensity": 4, "raman_active": true, "kinetic_energy": "Ca 42%, Ru 34%, O 23%"}, {"frequency_cm-1": 159, "symmetry": "E", "relative_intensity": null, "raman_active": true, "kinetic_energy": "Ca 98%"}, {"frequency_cm-1": 161, "symmetry": "T", "relative_intensity": 14, "raman_active": true, "kinetic_energy": "Ca 43%, Ru 40%, O 18%"}, {"frequency_cm-1": 200, "symmetry": "T", "relative_intensity": 4, "raman_active": true, "kinetic_energy": "Ru 59%, O 36%"}, {"frequency_cm-1": 205, "symmetry": "T", "relative_intensity": 0, "raman_active": true, "kinetic_energy": "Ru 34%, Ca 33%, O 33%"}, {"frequency_cm-1": 214, "symmetry": "T", "relative_intensity": 0, "raman_active": true, "kinetic_energy": "O 59%, Ru 24%, Ca 17%"}, {"frequency_cm-1": 239, "symmetry": "A", "relative_intensity": null, "raman_active": true, "kinetic_energy": "Ru 70%, O 27%"}, {"frequency_cm-1": 271, "symmetry": "A", "relative_intensity": null, "raman_active": true, "kinetic_energy": "Ca 93%"}, {"frequency_cm-1": 291, "symmetry": "T", "relative_intensity": 11, "raman_active": true, "kinetic_energy": "O 84%"}, {"frequency_cm-1": 307, "symmetry": "T", "relative_intensity": 0, "raman_active": true, "kinetic_energy": "O 95%"}, {"frequency_cm-1": 309, "symmetry": "E", "relative_intensity": null, "raman_active": true, "kinetic_energy": "Ru 74%, O 26%"}, {"frequency_cm-1": 329, "symmetry": "E", "relative_intensity": null, "raman_active": true, "kinetic_energy": "O 93%"}, {"frequency_cm-1": 338, "symmetry": "T", "relative_intensity": 32, "raman_active": true, "kinetic_energy": "O 81%, Ru 18%"}, {"frequency_cm-1": 367, "symmetry": "T", "relative_intensity": 36, "raman_active": true, "kinetic_energy": "O 85%"}, {"frequency_cm-1": 374, "symmetry": "T", "relative_intensity": 20, "raman_active": true, "kinetic_energy": "O 86%"}, {"frequency_cm-1": 420, "symmetry": "T", "relative_intensity": 11, "raman_active": true, "kinetic_energy": "O 96%"}, {"frequency_cm-1": 452, "symmetry": "E", "relative_intensity": null, "raman_active": true, "kinetic_energy": "O 95%"}, {"frequency_cm-1": 453, "symmetry": "T", "relative_intensity": 41, "raman_active": true, "kinetic_energy": "O 90%", "motion": "stretches Ru–O"}, {"frequency_cm-1": 462, "symmetry": "A", "relative_intensity": null, "raman_active": true, "kinetic_energy": "O 78%, Ru 22%", "motion": "stretches Ru–O"}, {"frequency_cm-1": 479, "symmetry": "T", "relative_intensity": 0, "raman_active": true, "kinetic_energy": "O 71%, Ru 28%", "motion": "stretches Ru–O"}, {"frequency_cm-1": 498, "symmetry": "T", "relative_intensity": 100, "raman_active": true, "kinetic_energy": "O 80%, Ru 20%", "motion": "stretches Ru–O"}, {"frequency_cm-1": 539, "symmetry": "E", "relative_intensity": null, "raman_active": true, "kinetic_energy": "O 89%", "motion": "stretches Ru–O"}, {"frequency_cm-1": 545, "symmetry": "T", "relative_intensity": 9, "raman_active": true, "kinetic_energy": "O 83%, Ru 16%", "motion": "stretches Ru–O"}, {"frequency_cm-1": 565, "symmetry": "T", "relative_intensity": 0, "raman_active": true, "kinetic_energy": "O 99%", "motion": "stretches Ru–O"}, {"frequency_cm-1": 577, "symmetry": "A", "relative_intensity": null, "raman_active": true, "kinetic_energy": "O 99%", "motion": "stretches Ru–O"}, {"frequency_cm-1": 598, "symmetry": "T", "relative_intensity": 0, "raman_active": true, "kinetic_energy": "O 96%", "motion": "stretches Ru–O"}, {"frequency_cm-1": 601, "symmetry": "A", "relative_intensity": null, "raman_active": true, "kinetic_energy": "O 93%", "motion": "stretches Ru–O"}, {"frequency_cm-1": 631, "symmetry": "T", "relative_intensity": 21, "raman_active": true, "kinetic_energy": "O 94%", "motion": "stretches Ru–O"}, {"frequency_cm-1": 708, "symmetry": "T", "relative_intensity": 0, "raman_active": true, "kinetic_energy": "O 96%", "motion": "stretches Ru–O"}, {"frequency_cm-1": 720, "symmetry": "E", "relative_intensity": null, "raman_active": true, "kinetic_energy": "O 96%", "motion": "stretches Ru–O"}]}, "ground_state": {"method": "r²SCAN", "program": "dft", "energy_above_hull_meV_per_atom": 60, "magnetic_order": "antiferromagnetic"}, "notes_on_the_results": {"notes": ["The Born charges, as means over directions and each element's atoms, are 2.65 for Ca, 6.35 for Ru and −2.56 for O. A line's dipole needn't follow from the mean Born charges, since their principal values run from 3.75 to 7.96 for Ru and from −5.26 to −1.02 for O. A flat surface's strongest phonon polariton, at which the permittivity is −1, lies at 685 cm⁻¹, and most of its motion is that of lines of higher frequency than the one at 498 cm⁻¹.", "The remaining notes are on the crystal's structure and ground state.", "In its magnetic order, a distortion shifts atoms by up to 0.02 Å, which is averaged out in the structure that is given.", "Without a U, the gap in r²SCAN of a compound with moments on an open d shell can be several times too narrow.", "The ground state leaves out spin–orbit coupling, which is strong on Ru, and can change or remove the moments, and with them the order and any gap."]}, "run_times": {"this_property": ["r²SCAN finite-difference Γ-point phonons with their ground state (58 atoms, 54 k-points, spin-polarised): 2.1 h on 16 vCPUs (Intel Xeon).", "r²SCAN single point with Berry-phase polarisation, 59 runs (58 atoms, 4×4×4 k-mesh, spin-polarised): 64 s to 6.2 min each on 16 vCPUs, summing to 3.8 h.", "HSE06 single point (58 atoms, 3×3×3 k-mesh, spin-polarised): 5.2 min on 16 vCPUs (Intel Xeon).", "HSE06 DFPT permittivity and Born charges with their ground state (58 atoms, 3×3×3 k-mesh, further k-points of its own for the field's response, spin-polarised): 46 min on 32 vCPUs (Intel Xeon).", "Together these used 121 vCPU-hours."]}}